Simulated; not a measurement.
{"formula": "BiOCl", "space_group": "P4/nmm", "property": "the optical frequencies, with the atoms that move in each", "method": {"name": "lattice dynamics at Γ, starting from the crystal as relaxed in RPBE", "program": "our DFT code", "run_in": "RPBE", "as_run": ["Our DFT code calculated the vibrations at Γ by perturbation theory in RPBE, for the relaxed crystal."], "in_general": "The harmonic frequencies at the zone centre of the primitive cell are calculated in the ground state's own method and magnetic order, for a metal or an insulator. They leave out the longitudinal shift, anharmonicity and the rest of the zone, so they can't show that a crystal is stable. Against 15 or more crystals' measurements, r²SCAN's and HSE06's highest frequency was typically 2 or 3% off, more if soft. Our DFT code gives the force constants, or VASP the forces on displaced atoms, from which our own scripts take them. The scripts impose the crystal's symmetry and the acoustic sum rule, and find the modes."}, "notes": ["Our DFT code calculated the vibrations at Γ by perturbation theory in RPBE, for the relaxed crystal."], "caution": "Some of these results are doubtful; see the notes after them.", "structure": {"origin_choice": 2, "cell": {"a": 3.936, "c": 9.53}, "sites": [["Bi", "2c", 0.25, 0.25, 0.1349], ["O", "2a", 0.75, 0.25, 0], ["Cl", "2c", 0.25, 0.25, 0.7131]], "relaxed_in": "RPBE", "starting_structure": "a measured one from the Crystallography Open Database"}, "values": {"lowest_optical_vibration_at_Γ_in_cm⁻¹": 37, "highest_vibration_at_Γ_without_the_longitudinal_shift_in_cm⁻¹": 477}, "notes_on_the_results": {"notes": ["Optical vibrations at Γ in cm⁻¹, each with the element that has the largest share of its kinetic energy: 37 (×2, 80% Cl), 43 (×2, 78% Bi), 86 (×2, 78% Cl), 126 (53% Bi), 147 (86% Cl), 176 (53% Cl), 262 (×2, 91% O), 365 (100% O), 424 (×2, 100% O), 477 (94% O). In a polar crystal these are the transverse frequencies.", "Each element's frequency in cm⁻¹, if one of its atoms moved in every primitive cell, all in step, with the other atoms held, as a root mean square over sites and directions: Bi 90, O 372 and Cl 107. That leaves out the forces between an atom and its own copies, the nearest 3.9 Å away, so an atom that moved alone could be far faster. The root mean square of all the frequencies at Γ, with the three acoustic ones as zero, is 229 cm⁻¹."], "on_the_method": {"caveats": ["Its layers, chains or molecules are all but unbound in this functional, so its volume probably depends on where the relaxation stopped."]}}, "run_times": {"this_calculation": ["Our DFT code, RPBE DFPT Γ-point phonons with their ground state (6 atoms, 64 k-points): 17 s on 4 vCPUs (AMD EPYC)."]}}